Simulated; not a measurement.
{"formula": "La14ScSn", "space_group": "P4/mmm", "property": "Bader charges", "method": {"name": "r²SCAN, with Bader's analysis of the density", "program": "our DFT code", "known_error": "In our tests on over 100 crystals, our DFT code's and VASP's mean charges of an element differed by 0.01 e in the median, and by about 0.3 e at most, in perchlorates, where our DFT code's match a calculation with all the electrons."}, "notes": ["Sites are numbered by element in the order of the structure's list, and are given only where an element's atoms differ by 0.05 e or more.", "A Bader charge is not an oxidation state: in a salt it's usually smaller, and in an alloy it also counts how the atoms share the space.", "Our own script averages the atoms' charges, and gives any maximum of the density on a bond between two like atoms of a non-metal or metalloid to those atoms.", "Electrons between the atoms, as in an electride, count as an atom's unless the density has a maximum there.", "The values leave out spin–orbit coupling."], "values": {"mean_charges_e": {"La": 0.12, "Sc": 0.18, "Sn": -1.81}, "charges_of_unlike_sites_e": {"La1": -0.18, "La2": -0.01, "La3": 0.12, "La4": 0.0, "La5": 0.2}, "mean_basin_volumes_Å3": {"La": 35.0, "Sc": 27.1, "Sn": 42.5}}, "structure": {"cell": {"a": 7.285, "c": 10.532}, "sites": [["La", "1a", 0, 0, 0], ["La", "1c", 0.5, 0.5, 0], ["La", "2e", 0, 0.5, 0.5], ["La", "2f", 0, 0.5, 0], ["La", "8r", 0.2527, 0.2527, 0.2603], ["Sc", "1b", 0, 0, 0.5], ["Sn", "1d", 0.5, 0.5, 0.5]], "relaxed_in": "r²SCAN", "starting_structure": "a calculated one from the Alexandria database"}, "ground_state": {"method": "r²SCAN", "program": "our DFT code", "energy_above_hull_meV_per_atom": 39, "magnetic_order": "none"}, "run_times": {"this_property": ["Our DFT code, r²SCAN single point with Bader charges (16 atoms, 392 k-points): 27 s on 16 vCPUs (AMD EPYC)."]}}